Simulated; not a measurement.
{"material": "amorphous Hf oxynitride with 49% N", "nominal_atomic_percent": {"Hf": 38.37, "N": 30.2, "O": 31.43}, "how_its_cells_were_made": "The learned potential PET-MAD-S 1.6 cooled 6 melts of about 99 atoms (starting temperature 4400 to 4500 K) at 98 to 99 K/ps, with its pressure corrected to DFT's, to 45% of their starting temperature, and then to 300 K in a few ps. VASP, in r²SCAN+rVV10 without spin, then relaxed each glass's atoms and volume at 0 K. Springs kept the hot anions from pairing. So fast a quench leaves more disorder than a real glass has, and the composition may really crystallise or unmix.", "cell": "Number 6 of 6. One cell's values scatter about the glass's.", "atoms_in_the_cell": {"Hf": 38, "N": 30, "O": 31}, "structure": {"method": "A learned potential's quench, last relaxed in r²SCAN+rVV10 by our DFT code.", "cubic_cell_side_angstrom": 10.858, "positions_angstrom": {"Hf": [[0.62, 1.88, 10.4], [1.93, 8.79, 5.45], [9.61, 9.9, 9.51], [4.77, 8.29, 9.58], [2.92, 2.63, 2.26], [6.16, 8.13, 4.4], [5.07, 5.82, 6.47], [0.46, 9.71, 1.82], [8.59, 2.49, 4.34], [3.08, 2.94, 8.69], [10.36, 7.8, 7.25], [2.99, 5.64, 3.75], [6.8, 6.12, 10.65], [3.22, 2.8, 5.47], [7.27, 8.17, 7.66], [9.8, 6.95, 0.81], [5.59, 2.98, 0.59], [8.88, 1.26, 7.39], [0.64, 0.62, 4.36], [5.6, 0.52, 3.36], [8.77, 0.84, 1.42], [5.29, 10.84, 6.56], [6.39, 0.25, 9.52], [6.62, 9.18, 1.19], [3.29, 8.59, 2.51], [1.42, 5.43, 6.49], [1.64, 8.22, 9.9], [8.78, 9.86, 5.23], [3.32, 0.08, 0.07], [8.67, 5.06, 6.61], [8.61, 4.02, 1.18], [6.0, 4.38, 3.57], [9.74, 7.01, 4.12], [2.4, 5.38, 0.27], [2.27, 10.72, 7.85], [6.39, 3.28, 8.16], [10.5, 4.82, 9.51], [0.07, 4.2, 3.33]], "N": [[5.46, 6.14, 4.34], [9.7, 5.49, 2.34], [9.24, 4.32, 4.86], [5.19, 9.25, 2.88], [8.79, 5.47, 10.56], [1.57, 7.4, 6.99], [3.33, 5.05, 5.77], [3.13, 9.5, 9.2], [1.52, 3.81, 9.81], [6.63, 10.13, 5.18], [9.5, 1.03, 5.43], [5.88, 9.63, 8.24], [10.55, 8.59, 5.27], [0.89, 5.71, 4.52], [6.58, 4.62, 1.64], [1.81, 9.91, 3.48], [8.78, 9.99, 7.33], [6.19, 6.81, 8.79], [4.56, 1.39, 1.73], [6.76, 1.32, 7.61], [5.2, 10.04, 10.83], [4.09, 3.77, 3.58], [1.69, 2.38, 4.11], [9.55, 2.59, 2.6], [2.29, 9.29, 0.81], [0.63, 6.31, 10.54], [8.49, 7.09, 6.2], [10.42, 5.56, 7.59], [2.27, 1.15, 9.44], [7.94, 10.4, 10.66]], "O": [[3.73, 3.79, 0.53], [1.19, 10.78, 6.1], [6.69, 2.38, 3.84], [8.07, 8.19, 3.76], [4.51, 1.2, 4.9], [7.35, 10.77, 2.44], [5.63, 7.76, 6.34], [8.5, 3.37, 7.88], [10.61, 7.96, 2.5], [0.56, 9.36, 8.49], [9.93, 3.13, 10.71], [5.1, 1.97, 9.65], [10.45, 0.27, 0.43], [1.92, 3.34, 7.05], [3.51, 9.74, 6.42], [3.05, 6.64, 1.91], [10.23, 1.03, 8.86], [5.45, 7.52, 0.52], [6.6, 4.45, 6.38], [7.92, 7.69, 0.83], [10.0, 10.73, 3.04], [1.78, 1.33, 1.17], [4.56, 4.14, 7.91], [3.64, 1.45, 7.21], [3.15, 7.65, 4.32], [3.21, 6.83, 9.91], [7.49, 2.19, 0.69], [9.01, 8.0, 8.91], [6.43, 4.18, 9.94], [10.64, 8.73, 0.04], [1.73, 4.4, 2.12]]}}, "density": {"method": "The volume that VASP's r²SCAN+rVV10 gave after the learned potential's quench.", "known_error": "It was 4% from the measured density (root mean square) in 45 oxide glasses and dense films.", "g_per_cm3": 9.99}, "thermal_conductivity": {"method": "Calculated by the harmonic theory of Allen and Feldman, in r²SCAN+rVV10 without spin, by our plane-wave PAW DFT code. That relaxed the cell's atoms again at its volume, to 0.003 eV/Å, and found its force constants by perturbation theory, at 500 eV and Γ. They were interpolated to 4×4×4 wavevectors, with the long-ranged forces of the Born charges. A mode's diffusivity sums its couplings to the others by the heat flux, and we gave that sum's delta function a Gaussian's standard deviation of 1.2 meV, which is four spacings of the lower half of the modes. The modes have Bose–Einstein statistics, and the structure is frozen at every temperature. Anharmonicity, the long free paths of sound waves, any electrons' heat and a film's interfaces are left out.", "known_error": "It usually reads low, and it failed its check on films. For about 55 bulk oxide glasses at room temperature, it gave a median 0.8 of the measured value, and 0.65 to 1.1 for eight in ten. About a quarter of those were measured as diffusivities, which we multiplied by our own heat capacities. For 19 oxide and nitride films the median was 0.8 too, but that range was 0.5 to 1.6, and it predicted the changes between one laboratory's films no better than assuming none. In–Zn and In–Ga–Zn oxides read 0.45 to 0.75, and no oxide of Hf or Zr could be checked. Other temperatures are nearly unchecked, and the cold values can be much lower still, as Si₃N₄'s was at 100 K.", "at_300_k_w_per_m_k": 0.832, "along_x_y_and_z_at_300_k_w_per_m_k": [0.858, 0.869, 0.769], "by_temperature_w_per_m_k": {"100 K": 0.419, "150 K": 0.564, "200 K": 0.679, "250 K": 0.767, "300 K": 0.832, "400 K": 0.915, "500 K": 0.962, "600 K": 0.99}}, "dielectric_response": {"method": "Perturbation theory in r²SCAN+rVV10 by our DFT code, on a shifted 2×2×2 mesh, with the ions' part from the harmonic modes at Γ. One soft mode can dominate that part in a cell.", "known_error": "These weren't themselves checked against measurements. In 356 oxide cells both constants were a median 2% above those of a method in VASP, whose static constant erred by about 25% against measured oxides. That one was 1.6 to 1.8 times too high for five of nine films with much La or Zr, and only 0.4 to 0.6 of the four highest measured constants, those of Nb₂O₅, SrTa₂O₆, LaLuO₃ and a bismuth borate.", "electronic_dielectric_constant": 5.9, "static_dielectric_constant": 22.5, "mean_born_charges_e": {"Hf": 4.82, "N": -3.29, "O": -2.72}}, "run_times": ["r²SCAN+rVV10 relaxation, perturbation theory with a field and Allen–Feldman sums in our DFT code (99 atoms): 1,243 s on 16 vCPUs (Intel Xeon)."]}